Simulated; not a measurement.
{"formula": "Ti4N3", "space_group": "I4/mmm", "property": "orbital make-up of the electronic states", "method": {"name": "r²SCAN, with Löwdin's projections of the states", "program": "our DFT code", "known_error": "In our tests on 61 crystals, our DFT code and VASP agreed within 0.05 eV on a centre and 1 point on a share nine times in ten, but another choice of orbitals often changes a share by 10 to 60% of itself, and typically moves a centre by 0.1 eV, or by 0.3 for an early metal's d and 0.7 for a metal's p."}, "notes": ["Our DFT code projects the states on free atoms' orbitals, made orthogonal by Löwdin's method, and our own script averages over energy, so counts and shares are approximate.", "A shell's centre is the mean energy of the middle 80% of its filled states, over all its element's atoms, and its marks are the means around their 10% and 90% points. Its count includes its share of the bonds, so a formally empty shell has one too.", "What a shell has below the lowest energy that is counted, as in the 2s bands of N, O and F, is left out, so its count can be short.", "Energies are from the Fermi level, and states are counted down to −12 eV. A shell may have gaps between its marks, so its centre is a mean and needn't be a level. Weight in a distant band can pull a mark far out, and the centre too.", "Densities of states are of both spins, and are converged to about 5%, except beside narrow peaks and in dips. Those at the Fermi level are averaged over about 0.1 eV, so beside a steep edge they take in its tail.", "The rest of the states lies in shells that aren't named, such as most elements' outer s, or in no orbital, as between the atoms. Most metals' empty p shells aren't projected on, so their neighbours' counts and shares take in part of that weight."], "caution": "The crystal's structure or ground state is in some doubt; see the notes after the results.", "values": {"filled_shells": {"Ti 3d": {"electrons_per_atom": 2.6, "centre_eV": -2.93, "lower_mark_eV": -6.3, "upper_mark_eV": -0.3}, "N 2p": {"electrons_per_atom": 4.2, "centre_eV": -5.4, "lower_mark_eV": -6.9, "upper_mark_eV": -3.9}}, "states_at_the_fermi_level_per_eV_per_atom": 0.52, "mean_states_per_eV_per_atom_in_ranges_from_the_fermi_level": {"−1.5 to 0 eV": 0.44, "−0.3 to 0 eV": 0.58, "0 to 0.3 eV": 0.5, "0 to 1.5 eV": 0.54}, "shares_at_the_fermi_level_percent": {"Ti 3d": 89, "N 2p": 7, "the rest": 3}, "states_at_the_fermi_level_per_eV_per_atom_of_its_element": {"Ti 3d": 0.82, "N 2p": 0.088}}, "structure": {"cell": {"a": 4.207, "c": 8.501}, "sites": [["Ti", "4c", 0, 0.5, 0], ["Ti", "4e", 0, 0, 0.2351], ["N", "2a", 0, 0, 0], ["N", "4d", 0, 0.5, 0.25]], "relaxed_in": "r²SCAN", "starting_structure": "a calculated one from the Alexandria database"}, "ground_state": {"method": "r²SCAN", "program": "our DFT code", "energy_above_hull_meV_per_atom": 42, "magnetic_order": "none"}, "notes_on_the_results": {"notes": ["Within 1.5 eV of the Fermi level the density of states, per eV and atom and averaged over about 0.1 eV, is highest (0.77) at the upper end of that range. Within 1.5 eV of the Fermi level it is lowest (0.26) at −0.65 eV.", "The remaining notes are on the crystal's structure and ground state.", "Another structure of this formula, one from Alexandria in space group Cmmm, lies 28 meV per atom below the crystal."]}, "run_times": {"this_property": ["Our DFT code, r²SCAN single point with density of states (7 atoms, 10×10×10 k-mesh, 17×17×17 k-mesh for the density of states): 9 s on 16 vCPUs (AMD EPYC)."]}}